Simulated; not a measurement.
{"formula": "Rb3Cu2CoF9", "space_group": "C2", "property": "electric field gradients and quadrupole couplings", "method": {"name": "r²SCAN+U (U = 3 eV on Cu and 2.3 eV on Co)", "program": "dft", "known_error": "In our tests on 74 crystals, none a known magnet or with a U, 83 quadrupole couplings lay typically 10% from the measured ones, but small ones can be far off, and in four salts with nearly degenerate d orbitals Fe's Mössbauer splittings were mostly 1.6 to 3 times too large."}, "notes": ["The gradients are for atoms at rest. Vzz is the tensor's principal value of largest size. A coupling is the size of eQVzz/h, for the isotope's tabulated quadrupole moment Q (Stone, IAEA, INDC(NDS)-0833, 2021). A site's number counts its element's sites in the structure's order.", "The gradients are those of the magnetic state, whose order, uneven filling of the orbitals or slight distortion can give a site a gradient or an asymmetry that the structure's symmetry forbids. Where it makes a site's atoms differ, the largest is given. An NQR line leaves out the hyperfine field of that order, which would split it.", "The remaining notes are on the crystal's structure and ground state.", "In our tests on five chlorides and bromides, the gap in r²SCAN with a U was up to 1.5 eV too narrow. We have tested no fluoride, whose gap may be several eV too narrow.", "r²SCAN+U can choose the wrong magnetic order, or give one to a crystal that really has none.", "Where Cu is beyond divalent, the gap and the moments can be false: r²SCAN with a U gave both to LaCuO₃, whose films are paramagnetic metals (Wang et al., arXiv:2504.07369, 2025).", "With a U, an order of the d orbitals can distort a crystal far more than it really does."], "caution": "Some of these results are doubtful; see the notes after them.", "values": {"sites": {"Rb1": {"Vzz_1e21_V_per_m2": -0.56, "asymmetry": 0.92, "isotope": "87Rb", "quadrupole_coupling_size_MHz": 1.81, "highest_NQR_line_MHz": 1.02}, "Rb2": {"Vzz_1e21_V_per_m2": 0.87, "asymmetry": 0.32, "isotope": "87Rb", "quadrupole_coupling_size_MHz": 2.8, "highest_NQR_line_MHz": 1.42}, "Cu": {"Vzz_1e21_V_per_m2": -23.3, "asymmetry": 0.66, "Vzz_axis": "at 89° to its shortest bond (to F)", "isotope": "63Cu", "quadrupole_coupling_size_MHz": 124, "highest_NQR_line_MHz": 66.1}, "Co": {"Vzz_1e21_V_per_m2": 9.05, "asymmetry": 0.12, "isotope": "59Co", "quadrupole_coupling_size_MHz": 91.9, "highest_NQR_line_MHz": 19.7}, "F1": {"Vzz_1e21_V_per_m2": 13.0, "asymmetry": 0.01}, "F2": {"Vzz_1e21_V_per_m2": 8.45, "asymmetry": 0.13}, "F3": {"Vzz_1e21_V_per_m2": 12.3, "asymmetry": 0.06}, "F4": {"Vzz_1e21_V_per_m2": 11.7, "asymmetry": 0.07}, "F5": {"Vzz_1e21_V_per_m2": 11.5, "asymmetry": 0.05}}}, "structure": {"cell": {"a": 9.974, "b": 5.888, "c": 7.148, "beta": 91.78}, "sites": [["Rb", "2a", 0, 0, 0], ["Rb", "4c", 0.168, 0.5137, 0.6689], ["Cu", "4c", 0.1631, 0.505, 0.1708], ["Co", "2b", 0, 0.0193, 0.5], ["F", "2a", 0, 0.4907, 0], ["F", "4c", 0.078, 0.7793, 0.3388], ["F", "4c", 0.0848, 0.2756, 0.33], ["F", "4c", 0.1727, 0.0152, 0.6655], ["F", "4c", 0.2409, 0.7216, 0.0122]], "relaxed_in": "r²SCAN+U (U = 3 eV on Cu and 2.3 eV on Co)", "starting_structure": "a calculated one from the Alexandria database"}, "ground_state": {"method": "r²SCAN+U", "program": "dft", "energy_above_hull_meV_per_atom": 13, "magnetic_order": "antiferromagnetic"}, "notes_on_the_results": {"notes": ["By Löwdin's projections, Cu's d orbitals hold 9.17 electrons, and dxy + dx²−y² − (dxz + dyz)/2 − dz² is −0.73, with z along the axis of Vzz. These counts move charge from anions to cations, so they compare only between sites with like neighbours, and to about 0.03 electron. A positive imbalance makes Vzz more positive, but uneven p orbitals, which aren't counted, often outweigh it.", "Where the asymmetry is near 1, Vzz's sign and axis say little.", "The remaining notes are on the crystal's structure and ground state.", "The crystal's relaxation began in space group P-3m1 with 15 atoms in the primitive cell, and didn't keep that symmetry.", "The electrons with a U may settle in several states, and this is the lowest that a search found in this cell."]}, "run_times": {"this_property": ["r²SCAN+U single point with electric field gradients (30 atoms, 96 k-points, spin-polarised): 37 s on 16 vCPUs (AMD EPYC).", "r²SCAN+U single point (30 atoms, 96 k-points, spin-polarised): 85 s on 16 vCPUs (Intel Xeon).", "Together these used 33 vCPU-minutes."]}}